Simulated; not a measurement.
{"material": "amorphous Tm₀.₈Tb₀.₂O₁.₅ on Ge", "family": "amorphous insulators on silicon, germanium and other cubic channels", "design": {"channel": "Ge", "host": "Tm", "guest": "Tb", "share": 0.2, "nitrogen": 0}, "what": "one cell of amorphous Tm₀.₈Tb₀.₂O₁.₅", "formula": "Tb8Tm32O60", "method": "Quenched from the melt with the learned potential PET-MAD, which also gave the vibrations, and relaxed with its cell in r²SCAN (our DFT code). The gap with vibrations is from one snapshot, so its difference from the gap at rest is noisy. A gap is at Γ. It passes over one filled level for every 20 anions, and up to as many empty ones that are spread over fewer than ten atoms. The optical permittivity is from r²SCAN in VASP.", "check_against_measurements": {"summary": "This method failed its check, against internal photoemission from one group on 12 channels and photoemission from seven groups on silicon. Between channels, a change in the insulator's conduction edge over the channel's valence edge was 0.68 eV off (root mean square), where 0.5 was allowed and predicting no change gives 0.70. A change of insulator was 0.69 eV off for electrons, against 0.64, and 0.87 for holes, against 0.92. Without silica, both were about twice as far off as predicting no change. Against internal photoemission, the conduction edges of insulators other than silica lay 0.5 eV too low on silicon, on average, and 0.5 eV too high on germanium. Barriers for holes were 0.7 eV too high on average, and Al₂O₃'s and HfO₂'s on silicon 0.9 to 2.3 eV too high. Nine of the alloy channels weren't compared, SiGe among them. The channel's gap, which the barrier for electrons subtracts, is unchecked, as are the density, the permittivity and the bonds.", "properties": {}}, "known_limit": "Where our DFT code holds a lanthanide's 4f shell in the core, it uses pslibrary's PAW files with an added f projector. That projector was set by agreement with VASP, so a repeat in VASP isn't wholly independent.", "caveats": ["The learned potential treated Tb as Y. DFT has Tb with its 4f shell in the core, so the edges leave out any 4f levels.", "The learned potential treated Tm as Lu. DFT has Tm with its 4f shell in the core, so the edges leave out any 4f levels.", "By our own rule, a cell is partly crystallised if its cations' strongest Bragg peak is over half a perfect crystal's. Glassy ones have 0.15 to 0.4 of it, and some lie between.", "The hybrid's gaps of these glasses can miss those of real films by about 2 eV either way. Silica's is 9.9 eV against a measured 8.9 (Afanas'ev and Stesmans, 2000)."], "quench_ps": 13.8, "partly_crystallised": true, "density_g_cm3": 8.851, "optical_permittivity_zz": 3.795, "gap_ev": {"r2scan": 3.937, "hse06": 4.925, "dielectric_dependent_pbe0": 5.777, "dielectric_dependent_pbe0_with_vibrations": 5.553}, "cations": {"Tb": {"anions_around": 6.5, "median_bond_angstrom": 2.318}, "Tm": {"anions_around": 6.0, "median_bond_angstrom": 2.224}}, "largest_force_left_ev_angstrom": 0.031, "structure_from_learned_potential": {"lattice_angstrom": [[11.272, 0.0, 0.0], [0.0, 11.272, 0.0], [0.0, 0.0, 11.272]], "sites_fractional": [["O", 0.4088, 0.4739, 0.8809], ["Tm", 0.2721, 0.9345, 0.9203], ["Tm", 0.2258, 0.8954, 0.6474], ["O", 0.2725, 0.7441, 0.9467], ["Tb", 0.3691, 0.173, 0.0207], ["O", 0.6838, 0.5601, 0.9247], ["Tm", 0.4088, 0.3949, 0.2152], ["Tb", 0.528, 0.6386, 0.2857], ["O", 0.9979, 0.1735, 0.8375], ["Tm", 0.3304, 0.8794, 0.3671], ["Tm", 0.84, 0.5968, 0.3892], ["O", 0.1275, 0.2992, 0.3832], ["O", 0.0435, 0.3959, 0.0451], ["O", 0.5814, 0.3276, 0.3264], ["O", 0.5088, 0.2537, 0.1241], ["Tm", 0.4569, 0.356, 0.749], ["O", 0.6711, 0.5297, 0.3694], ["O", 0.1228, 0.6006, 0.282], ["Tm", 0.0018, 0.9657, 0.4581], ["O", 0.6702, 0.0372, 0.2499], ["O", 0.6764, 0.7422, 0.737], ["Tm", 0.4217, 0.1124, 0.5946], ["O", 0.5178, 0.483, 0.6153], ["O", 0.318, 0.2723, 0.645], ["O", 0.3026, 0.5205, 0.1067], ["O", 0.3865, 0.9458, 0.5337], ["O", 0.359, 0.2078, 0.4045], ["O", 0.7897, 0.2962, 0.5779], ["O", 0.2623, 0.2805, 0.1497], ["Tm", 0.2694, 0.3627, 0.4812], ["Tm", 0.8467, 0.7703, 0.6215], ["Tm", 0.5945, 0.3889, 0.9747], ["O", 0.2022, 0.5237, 0.5688], ["O", 0.8595, 0.3121, 0.3008], ["O", 0.1579, 0.9622, 0.3212], ["O", 0.7655, 0.3478, 0.0405], ["Tm", 0.216, 0.1506, 0.2847], ["O", 0.5315, 0.767, 0.9875], ["Tm", 0.5131, 0.893, 0.1314], ["Tm", 0.0551, 0.9485, 0.1502], ["O", 0.9225, 0.7679, 0.4376], ["O", 0.0237, 0.6954, 0.6633], ["O", 0.2248, 0.2565, 0.8975], ["Tm", 0.8518, 0.2872, 0.7575], ["Tb", 0.8776, 0.5117, 0.9895], ["O", 0.3816, 0.7702, 0.2151], ["Tm", 0.0937, 0.6498, 0.4609], ["Tm", 0.9493, 0.2867, 0.4736], ["Tb", 0.9051, 0.0006, 0.8484], ["O", 0.9378, 0.0545, 0.0395], ["Tm", 0.5453, 0.8382, 0.6102], ["Tm", 0.1571, 0.1777, 0.7251], ["O", 0.4832, 0.74, 0.4504], ["Tm", 0.0416, 0.5049, 0.6871], ["O", 0.7335, 0.9395, 0.9326], ["O", 0.6511, 0.3642, 0.7795], ["Tm", 0.7154, 0.4109, 0.2175], ["Tm", 0.7394, 0.0762, 0.5845], ["O", 0.0364, 0.3125, 0.6471], ["O", 0.4976, 0.2277, 0.8821], ["O", 0.3056, 0.035, 0.757], ["O", 0.3964, 0.7426, 0.7074], ["Tm", 0.7096, 0.7553, 0.926], ["Tm", 0.704, 0.54, 0.7323], ["O", 0.8933, 0.7026, 0.9208], ["O", 0.9118, 0.9493, 0.2725], ["Tb", 0.8529, 0.1309, 0.218], ["O", 0.7029, 0.8915, 0.5113], ["Tm", 0.7476, 0.8853, 0.3295], ["Tb", 0.3757, 0.6169, 0.5508], ["Tm", 0.2209, 0.4344, 0.9633], ["Tb", 0.6011, 0.0596, 0.8631], ["Tm", 0.0741, 0.7282, 0.8818], ["Tm", 0.2271, 0.6831, 0.1469], ["O", 0.7864, 0.5932, 0.5722], ["O", 0.5647, 0.012, 0.6842], ["O", 0.2285, 0.7715, 0.4943], ["O", 0.8805, 0.4705, 0.7915], ["Tm", 0.4232, 0.6656, 0.8814], ["O", 0.4478, 0.9971, 0.9832], ["O", 0.8979, 0.9517, 0.6457], ["Tm", 0.0713, 0.1988, 0.0168], ["O", 0.1346, 0.0432, 0.5751], ["O", 0.7658, 0.1209, 0.7708], ["O", 0.8805, 0.1064, 0.4439], ["O", 0.9767, 0.4866, 0.4493], ["Tb", 0.0353, 0.4224, 0.2432], ["O", 0.3816, 0.4931, 0.3831], ["O", 0.1992, 0.0479, 0.0505], ["O", 0.8681, 0.5346, 0.1984], ["O", 0.4031, 0.0185, 0.2468], ["Tm", 0.5286, 0.1513, 0.3134], ["O", 0.1263, 0.5457, 0.8493], ["O", 0.0867, 0.7856, 0.0711], ["Tm", 0.6334, 0.3764, 0.4967], ["O", 0.582, 0.1776, 0.5095], ["O", 0.1099, 0.9024, 0.8166], ["O", 0.6454, 0.7773, 0.2229], ["O", 0.5544, 0.4967, 0.1423], ["O", 0.0424, 0.1693, 0.2063]]}, "structure_after_r2scan": {"lattice_angstrom": [[11.122, 0.308, 0.067], [0.308, 11.663, 0.267], [0.067, 0.267, 11.061]], "sites_fractional": [["O", 0.405, 0.4587, 0.9043], ["Tm", 0.2606, 0.9155, 0.9366], ["Tm", 0.2124, 0.9121, 0.6497], ["O", 0.2831, 0.7203, 0.9261], ["Tb", 0.3627, 0.1651, 0.0091], ["O", 0.662, 0.569, 0.9192], ["Tm", 0.3831, 0.3947, 0.2103], ["Tb", 0.5261, 0.6315, 0.2736], ["O", 0.9885, 0.1903, 0.8297], ["Tm", 0.3309, 0.878, 0.3793], ["Tm", 0.8103, 0.6124, 0.3853], ["O", 0.1359, 0.3208, 0.3726], ["O", 0.0371, 0.3912, 0.0467], ["O", 0.6746, 0.2631, 0.3064], ["O", 0.4982, 0.2534, 0.1197], ["Tm", 0.4365, 0.3485, 0.7524], ["O", 0.6657, 0.4981, 0.3692], ["O", 0.1025, 0.6366, 0.282], ["Tm", 0.0008, 0.9818, 0.4579], ["O", 0.6461, 0.0062, 0.2287], ["O", 0.7048, 0.7568, 0.7587], ["Tm", 0.433, 0.0855, 0.6239], ["O", 0.4671, 0.4283, 0.576], ["O", 0.3263, 0.2466, 0.6388], ["O", 0.2449, 0.513, 0.1249], ["O", 0.3915, 0.9323, 0.5518], ["O", 0.3776, 0.2629, 0.3591], ["O", 0.7828, 0.2966, 0.5828], ["O", 0.2494, 0.2768, 0.1297], ["Tm", 0.2726, 0.3683, 0.4933], ["Tm", 0.8492, 0.7846, 0.6252], ["Tm", 0.5842, 0.3745, 0.9792], ["O", 0.2042, 0.5325, 0.5675], ["O", 0.8965, 0.3348, 0.2906], ["O", 0.159, 0.9704, 0.3305], ["O", 0.7703, 0.347, 0.0191], ["Tm", 0.2184, 0.1636, 0.2891], ["O", 0.5447, 0.756, 0.0287], ["Tm", 0.5112, 0.8984, 0.1464], ["Tm", 0.0581, 0.9687, 0.1586], ["O", 0.9167, 0.7764, 0.4371], ["O", 0.018, 0.6929, 0.6716], ["O", 0.2301, 0.2663, 0.8809], ["Tm", 0.8086, 0.2942, 0.775], ["Tb", 0.8909, 0.5045, 0.968], ["O", 0.3749, 0.7782, 0.2181], ["Tm", 0.0844, 0.6674, 0.4657], ["Tm", 0.9544, 0.3046, 0.4721], ["Tb", 0.9155, 0.0101, 0.8564], ["O", 0.931, 0.0747, 0.0435], ["Tm", 0.5673, 0.8148, 0.6043], ["Tm", 0.158, 0.1838, 0.7224], ["O", 0.4806, 0.7405, 0.4437], ["Tm", 0.0341, 0.4993, 0.6753], ["O", 0.756, 0.927, 0.9446], ["O", 0.6275, 0.3835, 0.7764], ["Tm", 0.7351, 0.4149, 0.2076], ["Tm", 0.743, 0.0756, 0.5877], ["O", 0.0814, 0.327, 0.6197], ["O", 0.5039, 0.2093, 0.8691], ["O", 0.2998, 0.0238, 0.769], ["O", 0.4871, 0.6581, 0.7126], ["Tm", 0.7269, 0.7496, 0.95], ["Tm", 0.6809, 0.5632, 0.7245], ["O", 0.9112, 0.6912, 0.9439], ["O", 0.9095, 0.9695, 0.2822], ["Tb", 0.8487, 0.153, 0.2364], ["O", 0.7065, 0.9084, 0.5101], ["Tm", 0.7565, 0.8812, 0.3302], ["Tb", 0.3823, 0.6082, 0.5444], ["Tm", 0.2134, 0.4301, 0.9639], ["Tb", 0.6081, 0.0366, 0.8756], ["Tm", 0.0798, 0.7182, 0.8665], ["Tm", 0.2253, 0.6914, 0.15], ["O", 0.725, 0.6574, 0.5546], ["O", 0.5781, 0.9839, 0.6993], ["O", 0.2219, 0.7794, 0.5108], ["O", 0.861, 0.4732, 0.7665], ["Tm", 0.4612, 0.6391, 0.9105], ["O", 0.4426, 0.9848, 0.9912], ["O", 0.9044, 0.9574, 0.641], ["Tm", 0.0638, 0.2076, 0.0179], ["O", 0.1353, 0.0611, 0.57], ["O", 0.7588, 0.1197, 0.7767], ["O", 0.8847, 0.1295, 0.4451], ["O", 0.9606, 0.5113, 0.4728], ["Tb", 0.0477, 0.4552, 0.2353], ["O", 0.3786, 0.5182, 0.3589], ["O", 0.1937, 0.0569, 0.0366], ["O", 0.8658, 0.542, 0.18], ["O", 0.392, 0.027, 0.2601], ["Tm", 0.5312, 0.1488, 0.2967], ["O", 0.0946, 0.533, 0.8546], ["O", 0.1204, 0.8243, 0.0583], ["Tm", 0.6218, 0.342, 0.481], ["O", 0.5734, 0.1595, 0.507], ["O", 0.1027, 0.8991, 0.8148], ["O", 0.6891, 0.7342, 0.2639], ["O", 0.5425, 0.4843, 0.1397], ["O", 0.0465, 0.1585, 0.2123]]}, "run_times": ["r²SCAN and HSE06 on the channel's crystal in our DFT code (8 atoms): 44 s on 16 vCPUs (Intel Xeon).", "melt, quench and vibrations of the glass with PET-MAD, 6 runs (100 atoms): 2,456 to 2,581 s each on 4 vCPUs (AMD EPYC).", "r²SCAN relaxation of the glass in our DFT code, 6 runs (100 atoms): 135 to 754 s each on 16 vCPUs (AMD EPYC, Intel Xeon).", "levels of the glass in our DFT code, once with HSE06 and twice with dielectric-dependent PBE0, 6 runs (100 atoms): 477 to 664 s each on 16 vCPUs (Intel Xeon).", "melt and quench of the insulator on the channel with PET-MAD, 10 runs (229 atoms): 609 to 1,451 s each on 16 vCPUs (AMD EPYC, Intel Xeon).", "r²SCAN relaxation of the stack in our DFT code, 10 runs (229 atoms): 296 to 774 s each on 16 vCPUs (AMD EPYC, Intel Xeon)."]}